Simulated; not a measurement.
{"formula": "Ag2HgSiTeSe3", "space_group": "Cm", "property": "refractive index and optical absorption", "method": {"name": "r²SCAN+rVV10 by independent particles, moved to HSE06's gap, without excitons, local fields, phonons or spin–orbit coupling", "program": "dft", "known_error": "In our tests on 54 crystals with direct gaps over 1.2 eV, it missed the refractive index measured below the gap by 3% on average, while Abbe numbers were about a quarter too high, and absorption near the edge was often only half the measured."}, "notes": ["The onsets share the error of HSE06's gap. In our tests on 80 compounds of Cu or Ag, HSE06 missed the measured gap by 0.35 eV on average, and was usually too narrow.", "The remaining notes are on the crystal's structure and ground state.", "The ground state's two gaps alone don't show whether spin–orbit coupling has inverted the bands.", "r²SCAN+rVV10 puts Cu's and Ag's filled d levels too high, so such a compound's gap is typically 0.6 to 1.1 eV too narrow, and can close."], "caution": "Some of these results are doubtful; see the notes after them.", "values": {"refractive_index_at_long_wavelengths": 2.96, "electronic_permittivity": 8.76, "refractive_index_at_589_nm": 3.27, "refractive_index_at_589_nm_by_polarisation": {"along b": 3.08, "at 49° from c": 3.23, "at 15° from a": 3.49}, "birefringence_at_long_wavelengths": 0.074, "birefringence_at_589_nm": 0.406, "abbe_number": null, "onset_of_direct_absorption_at_1_per_μm_eV": 0.98, "onset_above_band_gap_eV": 0.17, "onset_of_direct_absorption_at_10_per_μm_eV": 2.15, "direct_absorption_at_589_nm_per_μm": 9.5, "efficiency_of_an_ideal_solar_cell_0.5_μm_thick_by_direct_absorption_percent": 22.7}, "structure": {"cell": {"a": 8.509, "b": 8.257, "c": 7.28, "beta": 124.3}, "sites": [["Ag", "4b", 0, 0.2204, 0], ["Hg", "2a", 0.4356, 0, 0.49], ["Si", "2a", 0.9456, 0, 0.4788], ["Te", "2a", 0.3037, 0, 0.7593], ["Se", "2a", 0.8285, 0, 0.6919], ["Se", "4b", 0.3621, 0.2785, 0.2512]], "relaxed_in": "r²SCAN+rVV10", "starting_structure": "a calculated one from the Open Quantum Materials Database"}, "ground_state": {"method": "r²SCAN+rVV10", "program": "dft", "energy_above_hull_meV_per_atom": 51, "magnetic_order": "none"}, "notes_on_the_results": {"notes": ["Every transition is moved up by 0.50 eV, which makes the least direct gap 0.86 eV, as in HSE06. The band gap in HSE06 is 0.80 eV, and without phonons nothing is absorbed between the two.", "The transition across r²SCAN+rVV10's least direct gap, at Γ, is allowed: its Kane energy 2|p|²/m is 1.25 eV, as a mean over polarisations.", "Some polarisation reaches 1 per μm at 0.87 eV, and at 1.35 eV all of them do, a spread of 0.48 eV. The first polarisation lies along b and the last at 9° from c, 90° apart.", "Up to 8 eV, the mean ε₂, smoothed, has peaks of 7.8 at 3.5 eV, 8.8 at 4.5 eV and 7.6 at 6.5 eV.", "Light of 589 nm lies above the direct gap, so the index there is the real part of a complex one, which we haven't tested and which can change fast with the wavelength. The mean index rises by 0.1357 from 656 to 486 nm, for an Abbe number of 16.8, which doesn't count, since the crystal absorbs at or near those wavelengths.", "Sunlight (AM1.5G) offers 54.2 mA/cm² above the band gap of 0.80 eV, of which a film 500 nm thick on a mirror, with no reflection at its front, absorbs 47.6 by direct transitions. With only the radiative loss of a perfect absorber with that gap, a film's efficiency would be 22.7%. That is as uncertain as the absorption near the edge.", "The shift exceeds the gap that it corrects, so the strength of the absorption near the edge is uncertain. If p, d or f levels of Hg and Te form a band edge, spin–orbit coupling mixes them, which can shrink the spread between polarisations.", "Spin–orbit coupling, which is left out, narrows the least direct gap by 0.07 eV, and may move the onsets by as much.", "The remaining notes are on the crystal's structure and ground state.", "The crystal's relaxation moved far from the starting structure."]}, "run_times": {"this_property": ["HSE06 single point with band energies, 2 runs (8 atoms, 75 k-points, bands at 5 k-points): 2.5 to 2.8 min each on 16 vCPUs (AMD EPYC).", "HSE06 single point (8 atoms, 75 k-points): 1.8 min on 16 vCPUs (AMD EPYC).", "r²SCAN+rVV10 single point with independent-particle optics, 2 runs (8 atoms, 147 k-points): 44 s (1 k-point for the optics, 11 empty bands) and 19 min (39 empty bands) on 4 vCPUs (AMD EPYC).", "Together these used 3.2 vCPU-hours."]}}